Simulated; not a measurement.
{"formula": "TlFeCl3", "space_group": "C2/m", "property": "electric field gradients and quadrupole couplings", "method": {"name": "r²SCAN+U+rVV10 (U = 2.5 eV on Fe)", "program": "dft", "known_error": "In our tests on 74 crystals, none a known magnet or with a U, 83 quadrupole couplings lay typically 10% from the measured ones, but small ones can be far off, and in four salts with nearly degenerate d orbitals Fe's Mössbauer splittings were mostly 1.6 to 3 times too large."}, "notes": ["The gradients are for atoms at rest. Vzz is the tensor's principal value of largest size. A coupling is the size of eQVzz/h, for the isotope's tabulated quadrupole moment Q (Stone, IAEA, INDC(NDS)-0833, 2021). A site's number counts its element's sites in the structure's order.", "Spin–orbit coupling is left out, which can move the gradients at and beside Tl. In our tests it moved some heavy elements' by next to nothing, and Bi's in Bi₂Se₃ by over half.", "We haven't compared a gradient at Tl with measurement, so the known error doesn't cover it.", "The gradients are those of the magnetic state, whose order, uneven filling of the orbitals or slight distortion can give a site a gradient or an asymmetry that the structure's symmetry forbids. Where it makes a site's atoms differ, the largest is given. An NQR line leaves out the hyperfine field of that order, which would split it.", "The remaining notes are on the crystal's structure and ground state.", "In our tests on five chlorides and bromides, the gap in r²SCAN with a U was up to 1.5 eV too narrow.", "r²SCAN+U+rVV10 can choose the wrong magnetic order, or give one to a crystal that really has none."], "caution": "The crystal's structure or ground state is in some doubt; see the notes after the results.", "values": {"sites": {"Tl": {"Vzz_1e21_V_per_m2": 5.1, "asymmetry": 0.73}, "Fe": {"Vzz_1e21_V_per_m2": 15.0, "asymmetry": 0.18}, "Cl1": {"Vzz_1e21_V_per_m2": -5.09, "asymmetry": 0.22, "Vzz_axis": "at 89° to its shortest bond (to Fe)", "isotope": "35Cl", "quadrupole_coupling_size_MHz": 10.1, "highest_NQR_line_MHz": 5.07}, "Cl2": {"Vzz_1e21_V_per_m2": 7.77, "asymmetry": 0.22, "Vzz_axis": "towards a neighbouring Fe", "isotope": "35Cl", "quadrupole_coupling_size_MHz": 15.3, "highest_NQR_line_MHz": 7.73}}}, "structure": {"cell": {"a": 12.257, "b": 9.582, "c": 4.681, "beta": 91.28}, "sites": [["Tl", "4i", 0.2108, 0, 0.2399], ["Fe", "4g", 0, 0.3216, 0], ["Cl", "4i", 0.3956, 0, 0.7609], ["Cl", "8j", 0.1274, 0.2083, 0.7443]], "relaxed_in": "r²SCAN+U+rVV10 (U = 2.5 eV on Fe)", "starting_structure": "a calculated one from the Open Quantum Materials Database"}, "ground_state": {"method": "r²SCAN+U+rVV10", "program": "dft", "energy_above_hull_meV_per_atom": 77, "magnetic_order": "antiferromagnetic"}, "notes_on_the_results": {"notes": ["By Löwdin's projections, Cl1's p orbital along the axis of Vzz holds 1.89 electrons, and the two across it 1.83 each on average; Cl2's p orbital along the axis of Vzz holds 1.78 electrons, and the two across it 1.89 each on average. These counts move charge from anions to cations, so they compare only between sites with like neighbours, and to about 0.03 electron. In our tests an imbalance of under 0.2 electron followed the gradient poorly.", "The remaining notes are on the crystal's structure and ground state.", "The crystal's relaxation moved far from the starting structure.", "The crystal's relaxation began in space group P-1 with 10 atoms in the primitive cell, and ended within 0.03 Å of the higher symmetry of space group C2/m.", "The crystal lies 77 meV per atom above another structure of this formula, one built by analogy with a form of TlMnCl₃, in space group Pnma.", "The electrons with a U may settle in several states, and this is the lowest that a search found in this cell."]}, "run_times": {"this_property": ["r²SCAN+U+rVV10 single point with electric field gradients (20 atoms, 64 k-points, spin-polarised): 84 s on 16 vCPUs (Intel Xeon).", "r²SCAN+U+rVV10 single point (20 atoms, 64 k-points, spin-polarised): 2.4 min on 16 vCPUs (Intel Xeon).", "Together these used 61 vCPU-minutes."]}}